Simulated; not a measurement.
{"formula": "ZnTe", "space_group": "P6_422", "property": "surface energy and band edges", "of": {"face": "(1 0 -1 1)", "termination": "half a plane of Zn, with Zn at 0.58 Å and Te at 1.15 Å beneath it as cut"}, "method": {"name": "r²SCAN+rVV10 on a slab, with HSE06 for the band edges that are marked so", "program": "dft", "known_error": "In our tests on ten faces, ionisation energies were on average 0.4 eV off in HSE06 and 0.8 in r²SCAN, and up to 1.1 and 1.7 too low (MgO), and seven faces' affinities 0.3 and 0.4 eV off on average, and up to 0.9 and 1.2; the surface energy is untested."}, "notes": ["The band edges are the crystal's own, and leave out the face's states in the gap.", "The cut leaves half of one plane on each side, and a face that ends in a whole plane can have very different values.", "The cut breaks 9.0 Zn–Te (2.68 Å) bonds per nm², for the two new faces together.", "The slab is bare and stoichiometric. A learned potential (PET-OMat) chose its cut and starting positions, from which r²SCAN+rVV10 relaxed it, with its middle held. A reconstruction may have been missed.", "The remaining notes are on the crystal's structure and ground state.", "Without spin–orbit coupling, a narrow gap in r²SCAN+rVV10 of a compound of Sb, Te, Hg or Tl can be too wide as well as too narrow.", "With spin–orbit coupling a gap in r²SCAN+rVV10 is usually too narrow, so it needn't be nearer the real one than the gap without."], "caution": "Some of these results are doubtful; see the notes after them.", "structure": {"cell": {"a": 4.272, "c": 9.674}, "sites": [["Zn", "3c", 0.5, 0, 0], ["Te", "3d", 0.5, 0, 0.5]], "relaxed_in": "r²SCAN+rVV10", "starting_structure": "a calculated one from the Materials Project", "slab": {"atoms": 84, "thickness_A": 24.2, "surface_cell": {"a": 4.27, "b": 20.72, "gamma": 90.0}}}, "values": {"surface_energy_J_per_m2": 0.45, "ionisation_energy_eV": 5.19, "electron_affinity_eV": 4.13, "ionisation_energy_hse06_eV": 5.39, "electron_affinity_hse06_eV": 3.95, "gap_at_face_eV": 0.93, "filled_surface_states_above_valence_top_eV": 0.13, "tensile_surface_stress_averaged_over_directions_N_per_m": 0.1, "outer_atoms_move_out_from_slab_middle_A": {"Zn": -0.77}}, "measured": ["Measured on ZnTe (zincblende, F-43m): electron affinity 3.53 eV.", "Measured on ZnTe (zincblende, F-43m): electron affinity 3.53 eV (300 K).", "Measured on ZnTe (cubic, F-43m): electron affinity 3.5 eV.", "Measured on ZnTe (cubic): ionisation energy 5.76 eV (298 K, photoelectric threshold).", "Measured on ZnTe (F-43m): ionisation energy 5.79 eV.", "Measured on ZnTe (phase not stated): ionisation energy 5.76 eV (photothreshold).", "Measured on ZnTe (F-43m): surface energy 0.56 J/m² ((110) face, fracture energy, fracture experiments)."], "ground_state": {"method": "r²SCAN+rVV10", "program": "dft", "energy_above_hull_meV_per_atom": 141, "magnetic_order": "none"}, "notes_on_the_results": {"notes": ["Relaxing forms new Zn–Te bonds of 2.57 Å in place of severed ones.", "It moves Zn atoms by up to 2.3 Å, so the values are of a face that has rearranged, and may no longer end as it was cut.", "The values leave out spin–orbit coupling, which takes the crystal's gap from 1.06 to 0.92 eV, and can move both band edges.", "The remaining notes are on the crystal's structure and ground state.", "The crystal's relaxation began in space group P3_121 with 6 atoms in the primitive cell, and ended within 0.03 Å of the higher symmetry of space group P6_422.", "The crystal lies 141 meV per atom above another structure of this formula, a measured one (COD 1540181) in space group F-43m."]}, "run_times": {"this_property": ["The learned potential PET-OMat, first guess at the structure, which DFT may not use (6 atoms): 11 s on 4 vCPUs (AMD EPYC).", "The learned potential PET-OMat, screening and relaxations of candidate slabs, 3 runs (at most 128 atoms): from 53 s (1 face) to 5.8 min (13 faces) on 16 vCPUs, summing to 8.5 min.", "r²SCAN+rVV10 relaxation in a fixed cell, 8 runs (cell with vacuum): from 22 s (24 atoms, 8 k-points, 5 steps) to 5.0 min (84 atoms, 12 k-points, 9 steps) on 16 vCPUs (AMD EPYC), summing to 11 min.", "r²SCAN+rVV10 single point, 9 runs (cell with vacuum): from 16 s (30 atoms, 10 k-points) to 2.0 min (84 atoms, 14 k-points) on 16 vCPUs (AMD EPYC), summing to 6.3 min.", "r²SCAN+rVV10 single point, 6 runs: from 13 s (6 atoms, 90 k-points) to 55 s (12 atoms, 140 k-points) on 4 vCPUs (AMD EPYC), summing to 2.6 min.", "r²SCAN+rVV10 single point with band energies, 4 runs (cell with vacuum): from 64 s (36 atoms, 15 k-points, bands at 21 k-points) to 4.7 min (84 atoms, 14 k-points, bands at 15 k-points) on 16 vCPUs (AMD EPYC), summing to 10 min.", "r²SCAN+rVV10 single point with band energies, 2 runs (6 atoms, bands at 1 k-point): 6 s (75 k-points) and 7 s (144 k-points) on 4 vCPUs (AMD EPYC).", "HSE06 single point with band energies (6 atoms, 144 k-points, bands at 3 k-points): 44 s on 16 vCPUs (AMD EPYC).", "HSE06 single point, 3 runs (cell with vacuum): from 50 s (24 atoms, 6 k-points) to 3.1 min (60 atoms, 3 k-points) on 16 vCPUs (AMD EPYC), summing to 4.8 min.", "Together these used 11 vCPU-hours.", "These runs were for 4 cuts of its faces together."]}}